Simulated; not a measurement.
{"formula": "Sr7GeN6", "space_group": "Pbcn", "property": "point defect", "of": {"defect": "interstitial H"}, "method": {"name": "r²SCAN supercell at one k-point, searched from several starting structures in PBEsol, corrected for its size, and set against HSE06's band edges", "program": "VASP 6.6.1, with our DFT code for the band edges and the permittivity, and pydefect 0.10.1 for the correction", "known_error": "Hydrogen's levels were 0.07 eV from measured ones on average in eight semiconductors; formation energies were 0.5 eV off for Schottky and Frenkel pairs, nearly all in halides, and a like calculation of neutral oxygen vacancies was 0.8 eV off."}, "notes": ["Charges from +1 to −1 were calculated, in a supercell of 112 atoms whose images lie 13.1 Å apart. There, at one mean-value k-point, away from Γ, VASP relaxed eleven defect structures with PBEsol, and then, with r²SCAN, the best at each charge that the defect held. A relaxation stops, often at its first step in the second functional, once it is predicted to gain under 4 meV more in the first or 8 meV in the second, and that gain is counted. One that runs out of steps may have up to 50 meV left. The size correction (after Kumagai and Oba) uses a static permittivity of 17 to 20 by axis.", "Aligned by the mean electrostatic potential, HSE06's valence-band top lies 0.53 eV below r²SCAN's, and its conduction-band bottom 0.03 eV below r²SCAN's, whose gap is 1.65 eV with the supercell's settings. Unless it is said below, a deep level stays put while those edges move, so its depth changes by that edge's shift.", "Only its likeliest places were calculated, so a lower one may have been missed. Only the nearest neighbours are listed, so longer bonds may be left out.", "The remaining notes are on the crystal's structure and ground state.", "The gap in r²SCAN is typically 20 to 30% too narrow, by our tests."], "structure": {"cell": {"a": 11.555, "b": 6.565, "c": 13.832}, "sites": [["Sr", "4c", 0, 0.0624, 0.25], ["Sr", "8d", 0.0383, 0.2367, 0.5211], ["Sr", "8d", 0.205, 0.3914, 0.1228], ["Sr", "8d", 0.2253, 0.3555, 0.8741], ["Ge", "4c", 0, 0.5725, 0.25], ["N", "8d", 0.0448, 0.4043, 0.3559], ["N", "8d", 0.1264, 0.2572, 0.7091], ["N", "8d", 0.1661, 0.0945, 0.9975]], "relaxed_in": "r²SCAN", "starting_structure": "a measured one from the Crystallography Open Database"}, "values": {"host_band_gap_eV": 2.15, "stable_charges": [1, -1], "transition_levels": [{"charges": "+1/-1", "above_valence_band_eV": 2.03, "below_conduction_band_eV": 0.13}], "formation_energy_with_fermi_level_at_valence_band_top_eV": {"+1": -1.21, "-1": 2.85}, "formation_energy_with_fermi_level_in_mid_gap_eV": -0.13, "growth_for_these_energies": {"chemical_potentials_from_elements_at_0_K_eV": {"H": -1.01}, "in_equilibrium_with": ["solid Sr₂N from the Materials Project", "solid Sr₃GeN₃ from OQMD", "solid Sr₂NH from the Materials Project"]}}, "ground_state": {"method": "r²SCAN", "program": "our DFT code", "energy_above_hull_meV_per_atom": 0, "magnetic_order": "none"}, "notes_on_the_results": {"notes": ["The level (+1/−1) takes more than one electron at once (negative U), and there the charge 0 lies 0.12 eV higher by a hydrogen-like estimate.", "At a charge of +1, it has 1 N at 1.04 Å. At a charge of −1, it has 4 Sr at 2.20 to 2.34 Å and 1 N at 2.62 Å.", "By these energies the crystal can't form from N₂ at 1000 K and 1 bar (−1.03 eV for N), so the growth that needs the least of that gas is taken, whether or not it is the best. From H₂ gas at 1000 K and 1 bar, whatever else that would form, H⁺ costs −1.51 eV with the Fermi level at the valence-band top.", "With the Fermi level less than 1.21 eV above the valence-band top its energy is below zero, so it would form until it had pushed the Fermi level back."]}, "run_times": {"this_property": ["Our DFT code, r²SCAN single point (56 atoms, 8 k-points): 30 s on 4 vCPUs (AMD EPYC).", "Our DFT code, HSE06 single point with band energies (56 atoms, 6 k-points, bands at 1 k-point): 3.9 min on 32 vCPUs (AMD EPYC).", "Our DFT code, r²SCAN single point with band energies (56 atoms, 45 k-points, bands at 4 k-points): 21 s on 16 vCPUs (AMD EPYC).", "Our DFT code, r²SCAN DFPT Γ-point phonons, permittivity and Born charges with their ground state (56 atoms, 16 k-points, further k-points of its own for the field's response): 6.5 min on 16 vCPUs (AMD EPYC).", "pydefect, finite-size charge corrections, 11 runs: 2 to 3 s each on 4 vCPUs (AMD EPYC), summing to 25 s.", "Its runs, timed or not, include those on the perfect crystal, and any on an element, but not those behind its hull of competing phases."]}}